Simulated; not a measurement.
{"series": "on hydroxylated bixbyite In₂O₃(111), with 3.4 bridging OH per nm²: first a precursor of In binds at O–H and loses Me as CH₄; and in this step H₂O replaces the grafted group's Me with OH, releasing CH₄", "what_changes": "the rest of the precursor", "about": "These values are gathered from the members' own records, and the series may have further members that aren't given here. A pair of members is compared in the methods that have both. The methods disagree on it if two put it in opposite orders, each by more than any stated margin, and it's otherwise too close to tell if one is within that margin. Signs are counted likewise. A percentage is null where the mean size is within the margin. Agreement between methods doesn't show that they're right.", "quantities": [{"quantity": "the largest rise on the whole way from the reactants to the products, any desorption included, in eV", "methods_and_checks": ["Plane-wave PAW DFT on slabs in the DFT code, with no zero-point terms. A learned potential proposed the structures, r²SCAN+rVV10 converged them, and any other method is a single point on those. This sort of step missed our check against measurements. Against 4 measured apparent activation energies, of silanes with silica's OH and of water with Al–CH₃, with zero-point terms added, r²SCAN+rVV10 was off by 0.27 eV on average (31% of their mean size), and too low in 2. On the same structures the error was 0.26 eV (30%) in HSE06-D3(BJ), 0.28 eV (33%) in rev-vdW-DF2, 0.48 eV (56%) in RPBE. Of 5 differences over 0.3 eV between those cases, r²SCAN+rVV10 had the right sign in 3, and was off by 0.45 eV (55%) on average. One reference was measured in supercritical CO₂, and one is our slope through two measured rates. No barrier of a metal precursor, or on a nitride, was checked. As a rough test of energies, one molecule's ligand exchanges in r²SCAN+rVV10 released this share of a whole cycle's measured heat, which includes the film's condensation: 72% for Al₂O₃. RPBE has no dispersion term, so can put a state that dispersion binds, as it does a large adsorbed molecule, far too high. The methods' agreement is therefore also counted without it."], "members": [{"member": "InMe₂(dmp)", "note": "Its own record lists a doubt. One of its bonds parts where no saddle was located, so its value may be too low. It counts from the gas bound at another site.", "r²SCAN+rVV10": 1.47, "HSE06-D3(BJ)": 1.56, "rev-vdW-DF2": 1.34, "RPBE": 1.25, "ωB97M-V": 1.65}, {"member": "InMe₃", "r²SCAN+rVV10": 1.32, "HSE06-D3(BJ)": 1.44, "rev-vdW-DF2": 1.33, "RPBE": 1.36, "ωB97M-V": 1.49}], "agreement": {"margin": 0.03, "all methods but RPBE": {"on_each_member's_sign": {"agree": 2, "disagree": 0}, "on_each_pair's_order": {"agree": 0, "disagree": 0, "too_close_to_tell": 1}}, "all methods": {"on_each_member's_sign": {"agree": 2, "disagree": 0}, "on_each_pair's_order": {"agree": 0, "disagree": 1}}, "HSE06-D3(BJ) against r²SCAN+rVV10": {"on_each_member's_sign": {"agree": 2, "disagree": 0}, "on_each_pair's_order": {"agree": 1, "disagree": 0}, "mean_difference": 0.105, "mean_absolute_difference_as_percent_of_the_mean_size": 7.5, "mean_absolute_difference_in_changes_between_members_as_percent_of_their_mean_size": 20.0}, "rev-vdW-DF2 against r²SCAN+rVV10": {"on_each_member's_sign": {"agree": 2, "disagree": 0}, "on_each_pair's_order": {"agree": 0, "disagree": 0, "too_close_to_tell": 1}, "mean_difference": -0.06, "mean_absolute_difference_as_percent_of_the_mean_size": 5.0, "mean_absolute_difference_in_changes_between_members_as_percent_of_their_mean_size": 93.3}, "ωB97M-V against r²SCAN+rVV10": {"on_each_member's_sign": {"agree": 2, "disagree": 0}, "on_each_pair's_order": {"agree": 1, "disagree": 0}, "mean_difference": 0.175, "mean_absolute_difference_as_percent_of_the_mean_size": 12.5, "mean_absolute_difference_in_changes_between_members_as_percent_of_their_mean_size": 6.7}, "RPBE against r²SCAN+rVV10": {"on_each_member's_sign": {"agree": 2, "disagree": 0}, "on_each_pair's_order": {"agree": 0, "disagree": 1}, "mean_difference": -0.09, "mean_absolute_difference_as_percent_of_the_mean_size": 9.3, "mean_absolute_difference_in_changes_between_members_as_percent_of_their_mean_size": 173.3}}}, {"quantity": "the adsorption energy, in eV", "methods_and_checks": ["Plane-wave PAW DFT on slabs in the DFT code, with no zero-point terms. A learned potential proposed the structures, r²SCAN+rVV10 converged them, and any other method is a single point on those. This sort of step missed our check against measurements. Against 4 measured apparent activation energies, of silanes with silica's OH and of water with Al–CH₃, with zero-point terms added, r²SCAN+rVV10 was off by 0.27 eV on average (31% of their mean size), and too low in 2. On the same structures the error was 0.26 eV (30%) in HSE06-D3(BJ), 0.28 eV (33%) in rev-vdW-DF2, 0.48 eV (56%) in RPBE. Of 5 differences over 0.3 eV between those cases, r²SCAN+rVV10 had the right sign in 3, and was off by 0.45 eV (55%) on average. One reference was measured in supercritical CO₂, and one is our slope through two measured rates. No barrier of a metal precursor, or on a nitride, was checked. As a rough test of energies, one molecule's ligand exchanges in r²SCAN+rVV10 released this share of a whole cycle's measured heat, which includes the film's condensation: 72% for Al₂O₃. RPBE has no dispersion term, so can put a state that dispersion binds, as it does a large adsorbed molecule, far too high. The methods' agreement is therefore also counted without it."], "members": [{"member": "InMe₂(dmp)", "note": "Its own record lists a doubt.", "r²SCAN+rVV10": -1.16, "HSE06-D3(BJ)": -1.08, "rev-vdW-DF2": -1.0, "RPBE": -0.49, "ωB97M-V": -1.08}, {"member": "InMe₃", "r²SCAN+rVV10": -1.14, "HSE06-D3(BJ)": -1.03, "rev-vdW-DF2": -0.95, "RPBE": -0.44, "ωB97M-V": -1.07}], "agreement": {"margin": 0.03, "all methods but RPBE": {"on_each_member's_sign": {"agree": 2, "disagree": 0}, "on_each_pair's_order": {"agree": 0, "disagree": 0, "too_close_to_tell": 1}}, "all methods": {"on_each_member's_sign": {"agree": 2, "disagree": 0}, "on_each_pair's_order": {"agree": 0, "disagree": 0, "too_close_to_tell": 1}}, "HSE06-D3(BJ) against r²SCAN+rVV10": {"on_each_member's_sign": {"agree": 2, "disagree": 0}, "on_each_pair's_order": {"agree": 0, "disagree": 0, "too_close_to_tell": 1}, "mean_difference": 0.095, "mean_absolute_difference_as_percent_of_the_mean_size": 8.3, "mean_absolute_difference_in_changes_between_members_as_percent_of_their_mean_size": null}, "rev-vdW-DF2 against r²SCAN+rVV10": {"on_each_member's_sign": {"agree": 2, "disagree": 0}, "on_each_pair's_order": {"agree": 0, "disagree": 0, "too_close_to_tell": 1}, "mean_difference": 0.175, "mean_absolute_difference_as_percent_of_the_mean_size": 15.2, "mean_absolute_difference_in_changes_between_members_as_percent_of_their_mean_size": null}, "ωB97M-V against r²SCAN+rVV10": {"on_each_member's_sign": {"agree": 2, "disagree": 0}, "on_each_pair's_order": {"agree": 0, "disagree": 0, "too_close_to_tell": 1}, "mean_difference": 0.075, "mean_absolute_difference_as_percent_of_the_mean_size": 6.5, "mean_absolute_difference_in_changes_between_members_as_percent_of_their_mean_size": null}, "RPBE against r²SCAN+rVV10": {"on_each_member's_sign": {"agree": 2, "disagree": 0}, "on_each_pair's_order": {"agree": 0, "disagree": 0, "too_close_to_tell": 1}, "mean_difference": 0.685, "mean_absolute_difference_as_percent_of_the_mean_size": 59.6, "mean_absolute_difference_in_changes_between_members_as_percent_of_their_mean_size": null}}}, {"quantity": "the reaction energy, in eV", "methods_and_checks": ["Plane-wave PAW DFT on slabs in the DFT code, with no zero-point terms. A learned potential proposed the structures, r²SCAN+rVV10 converged them, and any other method is a single point on those. This sort of step missed our check against measurements. Against 4 measured apparent activation energies, of silanes with silica's OH and of water with Al–CH₃, with zero-point terms added, r²SCAN+rVV10 was off by 0.27 eV on average (31% of their mean size), and too low in 2. On the same structures the error was 0.26 eV (30%) in HSE06-D3(BJ), 0.28 eV (33%) in rev-vdW-DF2, 0.48 eV (56%) in RPBE. Of 5 differences over 0.3 eV between those cases, r²SCAN+rVV10 had the right sign in 3, and was off by 0.45 eV (55%) on average. One reference was measured in supercritical CO₂, and one is our slope through two measured rates. No barrier of a metal precursor, or on a nitride, was checked. As a rough test of energies, one molecule's ligand exchanges in r²SCAN+rVV10 released this share of a whole cycle's measured heat, which includes the film's condensation: 72% for Al₂O₃. RPBE has no dispersion term, so can put a state that dispersion binds, as it does a large adsorbed molecule, far too high. The methods' agreement is therefore also counted without it."], "members": [{"member": "InMe₂(dmp)", "note": "Its own record lists a doubt.", "r²SCAN+rVV10": -0.98, "HSE06-D3(BJ)": -0.84, "rev-vdW-DF2": -0.94, "RPBE": -0.92, "ωB97M-V": -0.87}, {"member": "InMe₃", "r²SCAN+rVV10": -1.03, "HSE06-D3(BJ)": -0.78, "rev-vdW-DF2": -0.83, "RPBE": -0.68, "ωB97M-V": -0.91}], "agreement": {"margin": 0.03, "all methods but RPBE": {"on_each_member's_sign": {"agree": 2, "disagree": 0}, "on_each_pair's_order": {"agree": 0, "disagree": 1}}, "all methods": {"on_each_member's_sign": {"agree": 2, "disagree": 0}, "on_each_pair's_order": {"agree": 0, "disagree": 1}}, "HSE06-D3(BJ) against r²SCAN+rVV10": {"on_each_member's_sign": {"agree": 2, "disagree": 0}, "on_each_pair's_order": {"agree": 0, "disagree": 1}, "mean_difference": 0.195, "mean_absolute_difference_as_percent_of_the_mean_size": 19.4, "mean_absolute_difference_in_changes_between_members_as_percent_of_their_mean_size": 220.0}, "rev-vdW-DF2 against r²SCAN+rVV10": {"on_each_member's_sign": {"agree": 2, "disagree": 0}, "on_each_pair's_order": {"agree": 0, "disagree": 1}, "mean_difference": 0.12, "mean_absolute_difference_as_percent_of_the_mean_size": 11.9, "mean_absolute_difference_in_changes_between_members_as_percent_of_their_mean_size": 320.0}, "ωB97M-V against r²SCAN+rVV10": {"on_each_member's_sign": {"agree": 2, "disagree": 0}, "on_each_pair's_order": {"agree": 1, "disagree": 0}, "mean_difference": 0.115, "mean_absolute_difference_as_percent_of_the_mean_size": 11.4, "mean_absolute_difference_in_changes_between_members_as_percent_of_their_mean_size": 20.0}, "RPBE against r²SCAN+rVV10": {"on_each_member's_sign": {"agree": 2, "disagree": 0}, "on_each_pair's_order": {"agree": 0, "disagree": 1}, "mean_difference": 0.205, "mean_absolute_difference_as_percent_of_the_mean_size": 20.4, "mean_absolute_difference_in_changes_between_members_as_percent_of_their_mean_size": 580.0}}}]}